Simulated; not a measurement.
{"material": "amorphous Ge₅Te₈₀Se₁₅", "nominal_atomic_percent": {"Ge": 5.0, "Se": 15.0, "Te": 80.0}, "how_its_cells_were_made": "A learned potential (a NEP) cooled 6 melts of about 100 atoms (starting temperature 1200 K) at 0.7 K/ps, under 0.3 GPa, and another, PET-MAD, annealed them. VASP, in r²SCAN+rVV10 without spin, then relaxed each glass's atoms and volume at 0 K. The melts were cooled under a load, which was chosen to bring six trial glasses near their measured densities. So fast a quench leaves more disorder than a real glass has, and the composition may really crystallise or unmix.", "cell": "Number 5 of 6. One cell's values scatter about the glass's.", "atoms_in_the_cell": {"Ge": 5, "Se": 15, "Te": 80}, "structure": {"method": "A learned potential's quench, last relaxed in r²SCAN+rVV10 by our DFT code.", "cubic_cell_side_angstrom": 15.148, "positions_angstrom": {"Ge": [[5.43, 1.58, 10.79], [0.03, 4.13, 9.52], [4.55, 6.75, 4.51], [3.28, 7.54, 1.82], [0.05, 6.1, 6.42]], "Se": [[3.01, 8.51, 3.97], [3.81, 5.92, 6.59], [13.74, 4.68, 7.67], [8.42, 12.72, 4.52], [2.38, 11.1, 1.58], [6.63, 3.78, 14.95], [4.76, 8.81, 0.44], [6.84, 7.32, 4.71], [0.32, 0.54, 8.42], [7.73, 12.37, 7.45], [4.24, 5.46, 2.49], [6.01, 8.84, 7.8], [7.45, 1.12, 11.9], [12.39, 14.03, 9.25], [1.93, 4.76, 5.73]], "Te": [[8.84, 12.76, 2.01], [10.33, 4.2, 1.17], [6.74, 0.72, 7.49], [13.74, 9.25, 1.41], [14.63, 2.61, 5.3], [14.25, 5.32, 2.47], [8.18, 5.55, 3.27], [10.54, 14.54, 14.93], [13.02, 13.54, 0.86], [12.05, 10.45, 8.85], [1.93, 2.44, 8.88], [5.42, 11.13, 12.83], [3.94, 5.12, 10.44], [15.07, 11.02, 9.95], [9.73, 4.86, 12.59], [10.28, 14.19, 10.63], [9.47, 7.38, 7.15], [8.05, 9.6, 1.63], [1.16, 7.26, 0.28], [5.7, 3.08, 8.68], [10.13, 8.83, 3.53], [11.43, 1.7, 7.53], [9.86, 4.88, 9.69], [6.95, 4.86, 12.61], [13.74, 7.18, 4.5], [10.08, 7.91, 13.68], [6.08, 2.09, 2.75], [6.64, 14.52, 13.96], [0.03, 9.83, 5.77], [1.04, 6.31, 10.64], [9.33, 1.56, 9.4], [10.31, 4.16, 6.66], [4.16, 0.36, 6.21], [9.69, 10.62, 14.54], [13.55, 7.32, 11.48], [12.16, 14.95, 3.91], [13.03, 2.42, 14.95], [6.9, 11.94, 10.63], [0.94, 12.03, 7.42], [5.18, 12.02, 7.27], [5.12, 14.19, 3.69], [8.56, 2.17, 0.24], [8.74, 9.9, 10.58], [1.8, 9.44, 13.06], [13.25, 3.15, 10.94], [4.27, 14.5, 9.88], [11.72, 0.86, 12.9], [12.54, 3.39, 3.5], [0.59, 8.1, 8.0], [7.34, 6.73, 8.77], [1.92, 3.07, 0.72], [12.28, 10.17, 6.1], [4.04, 8.6, 9.38], [2.39, 14.16, 11.94], [4.39, 0.88, 14.69], [5.12, 8.49, 11.93], [4.48, 11.61, 4.64], [3.63, 2.89, 12.23], [8.03, 3.18, 4.65], [2.73, 5.14, 14.18], [0.2, 1.03, 3.07], [2.53, 11.32, 10.95], [8.8, 10.41, 5.96], [0.44, 1.59, 14.07], [13.85, 13.61, 5.81], [10.14, 14.7, 5.79], [3.04, 13.54, 0.45], [10.82, 11.25, 11.82], [5.77, 12.79, 1.14], [6.96, 7.51, 0.12], [11.46, 7.6, 9.26], [3.94, 2.52, 4.48], [13.12, 4.92, 13.15], [14.34, 12.93, 13.59], [11.7, 10.88, 2.53], [1.16, 14.04, 4.5], [11.97, 6.91, 0.42], [0.09, 11.64, 2.4], [14.83, 14.61, 10.73], [14.22, 10.15, 12.91]]}}, "density": {"method": "The volume that VASP's r²SCAN+rVV10 gave after the learned potential's quench.", "known_error": "It was about 4% under the measured density in 32 chalcogenide glasses and films.", "g_per_cm3": 5.62}, "thermal_conductivity": {"method": "Calculated by the harmonic theory of Allen and Feldman, in r²SCAN+rVV10 without spin, by our plane-wave PAW DFT code. That relaxed the cell's atoms again at its volume, to 0.003 eV/Å, and found its force constants by perturbation theory, at 300 eV and Γ. They were interpolated to 4×4×4 wavevectors. The long-ranged forces of the Born charges are left out in this cell, where the filled and empty levels at that k-point, which may be a defect's, lie within 0.5 eV, and the levels there are smeared by 0.05 eV. A mode's diffusivity sums its couplings to the others by the heat flux, and we gave that sum's delta function a Gaussian's standard deviation of 0.26 meV, which is four spacings of the lower half of the modes. The modes have Bose–Einstein statistics, and the structure is frozen at every temperature. Anharmonicity, the long free paths of sound waves, any electrons' heat and a film's interfaces are left out.", "known_error": "It usually reads low, and it failed its check on changes. For about 35 chalcogenide glasses and films at room temperature, it gave a median of about 0.75 of the measured value, and 0.6 to 1.15 for eight in ten. Most bulk selenides read about 0.7, as did Ge₂Sb₂Te₅, the best-measured film, while one laboratory's films and two Te-rich glasses mostly read high. It followed the changes among bulk Ge–Ga–Se glasses, but among like tellurides it did worse than assuming none. Other temperatures are unchecked, and many such glasses soften or crystallise below 600 K.", "at_300_k_w_per_m_k": 0.15, "along_x_y_and_z_at_300_k_w_per_m_k": [0.136, 0.159, 0.155], "by_temperature_w_per_m_k": {"100 K": 0.142, "150 K": 0.147, "200 K": 0.149, "250 K": 0.149, "300 K": 0.15, "400 K": 0.15, "500 K": 0.151, "600 K": 0.151}}, "run_times": ["r²SCAN+rVV10 relaxation, perturbation theory and Allen–Feldman sums in our DFT code (100 atoms): 3,080 s on 16 vCPUs (AMD EPYC)."]}